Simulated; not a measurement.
{"formula": "Fe3Al2Si3", "space_group": "P-1", "property": "refractive index and optical absorption", "method": {"name": "r²SCAN by independent particles, moved to HSE06's gap, without excitons, local fields, phonons or spin–orbit coupling", "program": "dft", "known_error": "In our test on pyrite, in which so large a shift was set by d levels, this method put the edge of absorption over 1 eV too high."}, "notes": ["The onsets share the error of HSE06's gap. In our tests on eight compounds of Cr, Fe, Co or Ni without moments, HSE06's gap was always wider than the measured one, by 0.5 to 2.3 eV, about as much as it lay above plain r²SCAN's.", "Coordinates of k are in the reciprocal axes of the conventional cell.", "The remaining notes are on the crystal's structure and ground state.", "In an intermetallic compound, boride, carbide or silicide of a transition metal, the gap in r²SCAN can be too wide as well as too narrow."], "caution": "Some of these results are doubtful; see the notes after them.", "structure": {"cell": {"a": 4.561, "b": 6.27, "c": 7.392, "alpha": 101.85, "beta": 106.78, "gamma": 100.58}, "sites": [["Fe", "2i", 0.0393, 0.2914, 0.4143], ["Fe", "2i", 0.1345, 0.3181, 0.0569], ["Fe", "2i", 0.3645, 0.028, 0.2328], ["Al", "2i", 0.0503, 0.6443, 0.272], ["Al", "2i", 0.4135, 0.6749, 0.0512], ["Si", "2i", 0.1802, 0.9771, 0.8876], ["Si", "2i", 0.2752, 0.0411, 0.5322], ["Si", "2i", 0.4582, 0.587, 0.6521]], "relaxed_in": "r²SCAN", "starting_structure": "a measured one from the Crystallography Open Database"}, "values": {"refractive_index_at_long_wavelengths": 4.3, "electronic_permittivity": 18.5, "refractive_index_at_589_nm": 4.92, "refractive_index_at_589_nm_by_polarisation": {"at 30° from b": 4.19, "at 39° from c": 4.81, "at 38° from a": 5.65}, "birefringence_at_long_wavelengths": 0.239, "birefringence_at_589_nm": 1.468, "abbe_number": null, "onset_of_direct_absorption_at_1_per_μm_eV": 1.21, "onset_above_band_gap_eV": 0.21, "onset_of_direct_absorption_at_10_per_μm_eV": 1.53, "direct_absorption_at_589_nm_per_μm": 33, "efficiency_of_an_ideal_solar_cell_0.5_μm_thick_by_direct_absorption_percent": 25.7}, "ground_state": {"method": "r²SCAN", "program": "dft", "energy_above_hull_meV_per_atom": 0, "magnetic_order": "none"}, "notes_on_the_results": {"notes": ["The shift to HSE06's gap, of 0.73 eV, is probably set by d or f levels. It would then be false for the other transitions, and this spectrum far from the real one.", "Every transition is moved up by 0.73 eV, which makes the least direct gap 1.16 eV, as in HSE06. The band gap in HSE06 is 1.00 eV, and without phonons nothing is absorbed between the two.", "The transition across r²SCAN's least direct gap, at the zone-boundary point k = (0, 0.5, 0), is weak: its Kane energy 2|p|²/m is 0.22 eV, as a mean over polarisations. The first transition at that point whose mean Kane energy is 1 eV or more lies 1.44 eV higher.", "Some polarisation reaches 1 per μm at 1.16 eV, and at 1.39 eV all of them do, a spread of 0.23 eV.", "Up to 8 eV, the mean ε₂, smoothed, has peaks of 18 at 2.4 eV and 21 at 6.1 eV.", "Light of 589 nm lies above the direct gap, so the index there is the real part of a complex one, which we haven't tested and which can change fast with the wavelength. The mean index doesn't rise from 656 nm to 486, where it is 5.21 and 4.35, so it has no Abbe number.", "Sunlight (AM1.5G) offers 48.2 mA/cm² above the band gap of 1.00 eV, of which a film 500 nm thick on a mirror, with no reflection at its front, absorbs 39.5. With only the radiative loss of a perfect absorber with that gap, a film's efficiency would be 25.7%. That is as uncertain as the absorption near the edge.", "The shift exceeds the gap that it corrects, so the strength of the absorption near the edge is uncertain."]}, "run_times": {"this_property": ["HSE06 single point with band energies (16 atoms, 96 k-points, bands at 4 k-points): 3.1 min on 16 vCPUs (AMD EPYC).", "r²SCAN single point with independent-particle optics, 2 runs (16 atoms, 192 k-points): 32 s (1 k-point for the optics, 49 empty bands) and 8.6 min (74 empty bands) on 16 vCPUs.", "Together these used 3.3 vCPU-hours."]}}